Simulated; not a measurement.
{"formula": "C5H9ErN2O8", "space_group": "C222_1", "property": "surface energy and band edges", "of": {"face": "(1 1 0)", "termination": "O (out of HO), with H at 0.46 Å, H2O (out of H4O) at 0.70 Å, C at 0.83 Å, N (out of CNO2) at 1.12 Å, C at 1.48 Å, half a plane of H at 1.59 Å, CO2 (out of CNO2) at 2.12 Å, 2 H (out of H4O) at 2.61 Å, N at 2.87 Å, H (out of HO) at 3.19 Å and H at 3.67 Å beneath it as cut"}, "method": {"name": "r²SCAN+rVV10 on a slab", "program": "our DFT code"}, "notes": ["The cut isn't flat, but goes round some atoms.", "The cut breaks 5.0 Er–O (2.35 to 2.37 Å) bonds per nm², for the two new faces together.", "The slab is bare and stoichiometric. A learned potential (PET-OMat) chose its cut and starting positions, from which r²SCAN+rVV10 relaxed it, with its middle held.", "The remaining notes are on the crystal's structure and ground state.", "Er is calculated as trivalent, with its 4f electrons held in the core, so their moment and levels are left out. Its PAW file is pslibrary's, regenerated with an added f projector that was set by agreement with VASP.", "The gap in r²SCAN+rVV10 is usually too narrow, but the 4f levels that are left out, above all Pr's and Tb's, can really lie inside a wide gap, and make the real one narrower still."], "caution": "Some of these results are doubtful; see the notes after them.", "structure": {"cell": {"a": 6.579, "b": 18.25, "c": 8.317}, "sites": [["N", "8c", 0.1413, 0.0603, 0.1664], ["H", "4a", 0.7463, 0, 0], ["H", "4b", 0, 0.1532, 0.25], ["H", "4b", 0, 0.8117, 0.25], ["H", "8c", 0.16, 0.0048, 0.1725], ["H", "8c", 0.2034, 0.2092, 0.4449], ["H", "8c", 0.2388, 0.0913, 0.0997], ["Er", "4b", 0, 0.3567, 0.25], ["C", "4a", 0.5785, 0, 0], ["C", "4b", 0, 0.0935, 0.25], ["C", "4b", 0, 0.872, 0.25], ["C", "8c", 0.2322, 0.2558, 0.5265], ["O", "8c", 0.0128, 0.4492, 0.429], ["O", "8c", 0.1664, 0.0959, 0.727], ["O", "8c", 0.1735, 0.318, 0.4821], ["O", "8c", 0.1777, 0.2566, 0.1567]], "relaxed_in": "r²SCAN+rVV10", "starting_structure": "a measured one from the Crystallography Open Database", "slab": {"atoms": 150, "thickness_A": 18.6, "surface_cell": {"a": 8.32, "b": 9.7, "gamma": 90.0}}}, "values": {"surface_energy_J_per_m2": null, "ionisation_energy_eV": null, "electron_affinity_eV": null}, "ground_state": {"method": "r²SCAN+rVV10", "program": "our DFT code", "energy_above_hull_meV_per_atom": 123, "magnetic_order_without_4f_moments": "none"}, "notes_on_the_results": {"notes": ["More than 3.5 Å below the face, neighbouring atoms move 0.9 Å against each other as the slab relaxes, so it may no longer be a piece of this crystal. So its figures are unreliable, and none is given as a value."], "on_the_method": {"known_error": "None applies, since it gives no value."}}, "run_times": {"this_property": ["The learned potential PET-OMat, first guess at the structure, which DFT may not use (50 atoms): 23 s on 4 vCPUs (Intel Xeon).", "The learned potential PET-OMat, screening and relaxations of candidate slabs, 6 runs: from 10 s (at most 128 atoms) to 23 min (at most 200 atoms, 8 faces) on 16 vCPUs (AMD EPYC), summing to 53 min.", "Our DFT code, r²SCAN+rVV10 relaxation in a fixed cell, 4 runs (cell with vacuum): from 74 s (100 atoms, 4 k-points, 10 steps) to 3.6 min (150 atoms, 4 k-points, 15 steps) on 16 vCPUs (Intel Xeon), summing to 10 min.", "Our DFT code, r²SCAN+rVV10 single point, 15 runs: from 6 s (50 atoms, 32 k-points) to 17 min (250 atoms, 36 k-points, cell with vacuum) on 16 vCPUs, summing to 55 min.", "Our DFT code, r²SCAN+rVV10 single point with band energies, 3 runs: from 23 s (50 atoms, 36 k-points, bands at 1 k-point) to 5.4 min (300 atoms, 6 k-points, bands at 10 k-points, cell with vacuum) on 16 vCPUs (Intel Xeon), summing to 7.8 min.", "Our DFT code, r²SCAN+rVV10 single point with band energies (50 atoms, 15 k-points, bands at 1 k-point): 28 s on 4 vCPUs (Intel Xeon).", "Our DFT code, HSE06 single point with band energies (50 atoms, 15 k-points, bands at 1 k-point): 3.1 min on 16 vCPUs (Intel Xeon).", "Our DFT code, HSE06 single point (200 atoms, 2 k-points, cell with vacuum): 70 min on 32 vCPUs (Intel Xeon).", "Together these used 72 vCPU-hours.", "These runs were for 4 cuts of its faces together."]}}